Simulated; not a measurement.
{"formula": "CaMnSiO4", "space_group": "Cmcm", "property": "magnetocrystalline anisotropy and orbital moments", "method": {"name": "r²SCAN with spin–orbit coupling, in the projected form, by second variation", "program": "dft", "known_error": "On insulators with first-row d³ or high-spin d⁵ ions in our tests, it missed the measured anisotropy by up to 0.35 meV per magnetic atom. On eight of those in the DFT code, second variation missed by up to 0.13 meV, which was half of that crystal's measured value, and gave the wrong sign for one with a tiny anisotropy. r²SCAN has no unique form for spins that can tilt. On 60 random magnets with small cells, in the DFT code but with older PAW data and coarser k-meshes, the spin–orbit part in its multicollinear form, which we trust less, differed from the projected form's by a median of 21%, and had the other sign for 6. In the projected form, second variation came within 10% of self-consistent runs for 56 of the 58 of those that had both."}, "notes": ["The anisotropy is for 0 K, and includes the dipolar energy.", "An element's sites are numbered as they come in the structure.", "The remaining notes are on the crystal's structure and ground state.", "In our tests on oxides of divalent Mn or Ni, the gap in r²SCAN with a U was mostly too narrow, by up to 1.8 eV.", "r²SCAN+U can choose the wrong magnetic order, or give one to a crystal that really has none."], "caution": "Some of these results are doubtful; see the notes after them.", "values": {"anisotropy_constant_MJ_per_m3": 0.023, "anisotropy_energy_meV_per_magnetic_atom": 0.013, "easy_axis": "a", "hard_axis": "c", "direction_is_clear_of_the_known_error": false}, "structure": {"cell": {"a": 5.907, "b": 9.045, "c": 6.501}, "sites": [["Ca", "4a", 0, 0, 0], ["Mn", "4c", 0, 0.3341, 0.25], ["Si", "4c", 0, 0.642, 0.25], ["O", "8f", 0, 0.2557, 0.5446], ["O", "8g", 0.2182, 0.5272, 0.25]], "relaxed_in": "r²SCAN+U (U = 1.7 eV on Mn)", "starting_structure": "a calculated one from the Alexandria database"}, "ground_state": {"method": "r²SCAN+U", "program": "dft", "energy_above_hull_meV_per_atom": 44, "magnetic_order": "antiferromagnetic"}, "notes_on_the_results": {"notes": ["In the calculated order, spins are parallel out to 4.42 Å, and opposed in all of the Mn–Mn pairs at 4.65 Å and in all at 5.40 Å. The real crystal's pattern can be another.", "Spin–orbit coupling is added to the collinear state by second variation. In r²SCAN the spin moments within atomic spheres are Mn ±4.03, O2 ±0.04 μB. This calculation leaves out the U, so its moments and gap differ from the ground state's. Without spin–orbit coupling, and on a rough k-mesh, the gap is about 3.0 eV.", "The easiest direction comes out as a. Spins along b cost 0.0127 meV per magnetic atom more, and along c, the hardest, 0.0443. The barrier between the first two is K = 0.0235 MJ/m³. K is less than semilocal functionals usually miss by in an insulator, so which direction is easier isn't settled.", "In meV per magnetic atom, the energy along b less that along a is made of +0.0262 from spin–orbit coupling in second variation and −0.0134 from the dipolar fields between the atoms (without a sample's shape). Half the change in each element's spin–orbit energy is Ca −0.0008, Mn +0.0209, Si −0.0013, O +0.0067. That splits what two elements cause together equally between them, and would add up to the first part if second order were exact.", "Orbital moments projected on orthogonalised (Löwdin) atomic orbitals are all under 0.002 μB.", "The dipolar part is summed over the spin density of the run without spin–orbit coupling. It leaves out each atom's field on itself, taking an atom to be all the points that lie nearest to it. With touching spheres as the atoms, it would be −0.0016 meV per magnetic atom, in place of −0.0134.", "In its projected form, r²SCAN sees the spin density only along the direction that is being tested, so a tilt of the spins away from that direction has no exchange field.", "The finest k-mesh has 288 points, with a smearing of 0.05 eV. The directions are compared by their free energies at that smearing. The PAW data and the cutoff, of 594 eV, are the defaults of the DFT code.", "The remaining notes are on the crystal's structure and ground state.", "The crystal lies 44 meV per atom above another structure of this formula, one from the Materials Project in space group Pnma."]}, "run_times": {"this_property": ["r²SCAN single point (28 atoms, 36 k-points, spin-polarised): 13 s on 4 vCPUs (Intel Xeon).", "NumPy and SciPy, dipolar sum over the spin density: 16 s on 4 vCPUs (Intel Xeon).", "r²SCAN single point with force-theorem magnetic anisotropy, continued from the converged state (28 atoms, 36 k-points, 288-point k-mesh for the non-self-consistent bands, spin-polarised): 3.2 min on 4 vCPUs (Intel Xeon).", "Together these used 15 vCPU-minutes."]}}